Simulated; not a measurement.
{"series": "Displacing P, bonded to 4 In, in InP (zinc blende structure)", "what_changes": "the kick's direction (indexed in cubic axes)", "about": "These values are gathered from the members' own records, and the series may have further members that aren't given here. A pair of members is compared in the methods that have both. The methods disagree on it if two put it in opposite orders, each by more than any stated margin, and it's otherwise too close to tell if one is within that margin. Signs are counted likewise. A percentage is null where the mean size is within the margin. Agreement between methods doesn't show that they're right.", "quantities": [{"quantity": "the threshold displacement energy for any lasting damage, in eV", "methods_and_checks": ["Molecular dynamics in r²SCAN, in VASP, from rest, in cells of about 140 to 200 atoms. The damage may be among any of the crystal's elements, and not only the struck one. In tetrahedral semiconductors this method passed its check against measurements. It sets r²SCAN's least threshold for a vacancy and an interstitial, over 10 to 16 directions, against one study's least threshold for each atom, as measured by irradiation with electrons: Si in Si, 10.4 against 12.9 eV (−19%, Loferski and Rappaport, Phys. Rev. 111, 432 (1958)); Ge in Ge, 9.52 against 14.5 eV (−34%, Loferski and Rappaport, Phys. Rev. 111, 432 (1958)); C in diamond, 31.1 against 35 eV (−11%, Phys. Rev. B 14, 3690 (1976)); C in SiC (3C), 18 against 21 eV (−14%, Limoge, C. R. Physique 9, 370 (2008)); As in GaAs, 10.4 against 10 eV (+4%, Barry et al., IEEE Trans. Nucl. Sci. 37, 1726 (1990)); P in InP, 10.4 against 8 eV (+30%, Massarani and Bourgoin, Phys. Rev. B 34, 2470 (1986)); Ga in GaN, 23.7 against 19 eV (+25%, IEEE Trans. Nucl. Sci. (2002)). The median error is 19%, against a pass mark of 25%. Of the 13 pairs whose measured values differ by a factor of 1.5 or more, 11 are in the right order, against a mark of 80%, and the error in their log ratios is 32% of those ratios' size, against a mark of 50%. Our rule for an empty site was changed after InP's first results had been seen. That is 7 of the 14 atoms that were planned, and the rest were left out for their cost and their little use in chips. Indium in InP wasn't among them, as its two measurements disagree (3 to 4 eV, and 6.7), but our 10.4 eV is at least 55% over both, and with 6.7 the pairs' order would just miss its mark. Our damage may be among any element and has to last only a picosecond or less, whereas a measurement is put down to one element, and sees only defects that last far longer."], "members": [{"member": "about 3° off [1 0 0], 52° from pointing at a bonded neighbour", "r²SCAN": 10.4}, {"member": "about 3° off [−1 −1 −1], 3° from pointing at a bonded neighbour", "note": "The site that is emptied is one of In. At 17.2 eV the total energy drifted by +0.9 eV, or 5% of the kick.", "r²SCAN": 16.4}, {"member": "about 3° off [1 1 0], 33° from pointing at a bonded neighbour", "note": "At 15.7 eV the total energy drifted by -0.5 eV, or 3% of the kick.", "r²SCAN": 16.4}, {"member": "random direction 1, along [−0.2 −1 −0.57], 29° from pointing at a bonded neighbour", "note": "In this direction the damage was watched three times as long as in others, since that of one kick had healed, or seemed to change, after the usual time.", "r²SCAN": 19.7}, {"member": "random direction 2, along [−0.08 −1 −0.75], 33° from pointing at a bonded neighbour", "note": "At 15.7 eV a site of P is filled only by an atom of In that is 0.52 bonds from it, and could also be called empty, so the threshold for a vacancy may rest on our rule for an empty site.", "r²SCAN": 15.0}, {"member": "random direction 3, along [0.32 −0.48 1], 26° from pointing at a bonded neighbour", "note": "At 14.3 eV the total energy drifted by -0.5 eV, or 4% of the kick. At 14.3 eV a site of P is filled only by an atom of In that is 0.50 bonds from it, and could also be called empty, so the threshold for a vacancy may rest on our rule for an empty site. At 20.6 eV a site of P is filled only by an atom of In that is 0.52 bonds from it, and could also be called empty, so the threshold for a vacancy may rest on our rule for an empty site. The damage at 14.3 eV lies in a narrow window, since the next stronger kick that was tried, 17.2 eV, left none.", "r²SCAN": 13.7}, {"member": "random direction 4, along [1 0.08 0.09], 55° from pointing at a bonded neighbour", "r²SCAN": 19.7}, {"member": "random direction 5, along [0.75 0.4 1], 54° from pointing at a bonded neighbour", "note": "At 10.9 eV the total energy drifted by -0.5 eV, or 5% of the kick. At 11.9 eV a site of P is filled only by an atom of In that is 0.51 bonds from it, and could also be called empty, so the threshold for a vacancy may rest on our rule for an empty site.", "r²SCAN": 10.4}, {"member": "random direction 6, along [0.17 −1 0.01], 48° from pointing at a bonded neighbour", "note": "In this direction the damage was watched three times as long as in others, since that of one kick had healed, or seemed to change, after the usual time. At 17.2 eV the total energy drifted by -0.8 eV, or 4% of the kick.", "r²SCAN": 16.4}]}, {"quantity": "the threshold displacement energy for a vacancy and an interstitial, in eV", "methods_and_checks": ["Molecular dynamics in r²SCAN, in VASP, from rest, in cells of about 140 to 200 atoms. The damage may be among any of the crystal's elements, and not only the struck one. In tetrahedral semiconductors this method passed its check against measurements. It sets r²SCAN's least threshold for a vacancy and an interstitial, over 10 to 16 directions, against one study's least threshold for each atom, as measured by irradiation with electrons: Si in Si, 10.4 against 12.9 eV (−19%, Loferski and Rappaport, Phys. Rev. 111, 432 (1958)); Ge in Ge, 9.52 against 14.5 eV (−34%, Loferski and Rappaport, Phys. Rev. 111, 432 (1958)); C in diamond, 31.1 against 35 eV (−11%, Phys. Rev. B 14, 3690 (1976)); C in SiC (3C), 18 against 21 eV (−14%, Limoge, C. R. Physique 9, 370 (2008)); As in GaAs, 10.4 against 10 eV (+4%, Barry et al., IEEE Trans. Nucl. Sci. 37, 1726 (1990)); P in InP, 10.4 against 8 eV (+30%, Massarani and Bourgoin, Phys. Rev. B 34, 2470 (1986)); Ga in GaN, 23.7 against 19 eV (+25%, IEEE Trans. Nucl. Sci. (2002)). The median error is 19%, against a pass mark of 25%. Of the 13 pairs whose measured values differ by a factor of 1.5 or more, 11 are in the right order, against a mark of 80%, and the error in their log ratios is 32% of those ratios' size, against a mark of 50%. Our rule for an empty site was changed after InP's first results had been seen. That is 7 of the 14 atoms that were planned, and the rest were left out for their cost and their little use in chips. Indium in InP wasn't among them, as its two measurements disagree (3 to 4 eV, and 6.7), but our 10.4 eV is at least 55% over both, and with 6.7 the pairs' order would just miss its mark. Our damage may be among any element and has to last only a picosecond or less, whereas a measurement is put down to one element, and sees only defects that last far longer."], "members": [{"member": "about 3° off [1 0 0], 52° from pointing at a bonded neighbour", "r²SCAN": 10.4}, {"member": "about 3° off [−1 −1 −1], 3° from pointing at a bonded neighbour", "note": "The site that is emptied is one of In. At 17.2 eV the total energy drifted by +0.9 eV, or 5% of the kick.", "r²SCAN": 16.4}, {"member": "about 3° off [1 1 0], 33° from pointing at a bonded neighbour", "note": "At 15.7 eV the total energy drifted by -0.5 eV, or 3% of the kick.", "r²SCAN": 16.4}, {"member": "random direction 1, along [−0.2 −1 −0.57], 29° from pointing at a bonded neighbour", "note": "In this direction the damage was watched three times as long as in others, since that of one kick had healed, or seemed to change, after the usual time.", "r²SCAN": 19.7}, {"member": "random direction 2, along [−0.08 −1 −0.75], 33° from pointing at a bonded neighbour", "note": "At 15.7 eV a site of P is filled only by an atom of In that is 0.52 bonds from it, and could also be called empty, so the threshold for a vacancy may rest on our rule for an empty site.", "r²SCAN": 16.4}, {"member": "random direction 3, along [0.32 −0.48 1], 26° from pointing at a bonded neighbour", "note": "At 14.3 eV the total energy drifted by -0.5 eV, or 4% of the kick. At 14.3 eV a site of P is filled only by an atom of In that is 0.50 bonds from it, and could also be called empty, so the threshold for a vacancy may rest on our rule for an empty site. At 20.6 eV a site of P is filled only by an atom of In that is 0.52 bonds from it, and could also be called empty, so the threshold for a vacancy may rest on our rule for an empty site. The damage at 14.3 eV lies in a narrow window, since the next stronger kick that was tried, 17.2 eV, left none.", "r²SCAN": 28.4}, {"member": "random direction 4, along [1 0.08 0.09], 55° from pointing at a bonded neighbour", "r²SCAN": 19.7}, {"member": "random direction 5, along [0.75 0.4 1], 54° from pointing at a bonded neighbour", "note": "At 10.9 eV the total energy drifted by -0.5 eV, or 5% of the kick. At 11.9 eV a site of P is filled only by an atom of In that is 0.51 bonds from it, and could also be called empty, so the threshold for a vacancy may rest on our rule for an empty site.", "r²SCAN": 13.7}, {"member": "random direction 6, along [0.17 −1 0.01], 48° from pointing at a bonded neighbour", "note": "In this direction the damage was watched three times as long as in others, since that of one kick had healed, or seemed to change, after the usual time. At 17.2 eV the total energy drifted by -0.8 eV, or 4% of the kick.", "r²SCAN": 16.4}]}, {"quantity": "the energy stored in the relaxed damage that the weakest damaging kick leaves, in eV", "methods_and_checks": ["Single points in VASP, without spin, on the damage that r²SCAN's molecular dynamics left, relaxed in r²SCAN. The members' damage may be of different kinds. These energies haven't been checked against measurements."], "members": [{"member": "about 3° off [1 0 0], 52° from pointing at a bonded neighbour", "r²SCAN": 5.86, "PBEsol": 5.18, "RPBE": 5.14, "HSE06": 6.01}, {"member": "about 3° off [−1 −1 −1], 3° from pointing at a bonded neighbour", "note": "The site that is emptied is one of In. At 17.2 eV the total energy drifted by +0.9 eV, or 5% of the kick.", "r²SCAN": 5.48, "PBEsol": 4.84, "RPBE": 4.85, "HSE06": 5.64}, {"member": "about 3° off [1 1 0], 33° from pointing at a bonded neighbour", "note": "At 15.7 eV the total energy drifted by -0.5 eV, or 3% of the kick.", "r²SCAN": 5.38, "PBEsol": 4.72, "RPBE": 4.7, "HSE06": 5.52}, {"member": "random direction 1, along [−0.2 −1 −0.57], 29° from pointing at a bonded neighbour", "note": "In this direction the damage was watched three times as long as in others, since that of one kick had healed, or seemed to change, after the usual time.", "r²SCAN": 5.51, "PBEsol": 4.84, "RPBE": 4.83, "HSE06": 5.68}, {"member": "random direction 2, along [−0.08 −1 −0.75], 33° from pointing at a bonded neighbour", "note": "At 15.7 eV a site of P is filled only by an atom of In that is 0.52 bonds from it, and could also be called empty, so the threshold for a vacancy may rest on our rule for an empty site.", "r²SCAN": 3.79, "PBEsol": 3.29, "RPBE": 3.44, "HSE06": 3.84}, {"member": "random direction 3, along [0.32 −0.48 1], 26° from pointing at a bonded neighbour", "note": "At 14.3 eV the total energy drifted by -0.5 eV, or 4% of the kick. At 14.3 eV a site of P is filled only by an atom of In that is 0.50 bonds from it, and could also be called empty, so the threshold for a vacancy may rest on our rule for an empty site. At 20.6 eV a site of P is filled only by an atom of In that is 0.52 bonds from it, and could also be called empty, so the threshold for a vacancy may rest on our rule for an empty site. The damage at 14.3 eV lies in a narrow window, since the next stronger kick that was tried, 17.2 eV, left none.", "r²SCAN": 3.78, "PBEsol": 3.28, "RPBE": 3.44, "HSE06": 3.83}, {"member": "random direction 4, along [1 0.08 0.09], 55° from pointing at a bonded neighbour", "r²SCAN": 5.86, "PBEsol": 5.14, "RPBE": 5.14, "HSE06": 6.01}, {"member": "random direction 5, along [0.75 0.4 1], 54° from pointing at a bonded neighbour", "note": "At 10.9 eV the total energy drifted by -0.5 eV, or 5% of the kick. At 11.9 eV a site of P is filled only by an atom of In that is 0.51 bonds from it, and could also be called empty, so the threshold for a vacancy may rest on our rule for an empty site.", "r²SCAN": 3.16, "PBEsol": 2.78, "RPBE": 2.88, "HSE06": 3.22}, {"member": "random direction 6, along [0.17 −1 0.01], 48° from pointing at a bonded neighbour", "note": "In this direction the damage was watched three times as long as in others, since that of one kick had healed, or seemed to change, after the usual time. At 17.2 eV the total energy drifted by -0.8 eV, or 4% of the kick.", "r²SCAN": 6.15, "PBEsol": 5.45, "RPBE": 5.66, "HSE06": 6.21}], "agreement": {"margin": 0.2, "all methods": {"on_each_member's_sign": {"agree": 9, "disagree": 0}, "on_each_pair's_order": {"agree": 29, "disagree": 0, "too_close_to_tell": 7}}, "PBEsol against r²SCAN": {"on_each_member's_sign": {"agree": 9, "disagree": 0}, "on_each_pair's_order": {"agree": 31, "disagree": 0, "too_close_to_tell": 5}, "mean_difference": -0.606, "mean_absolute_difference_as_percent_of_the_mean_size": 12.1, "mean_absolute_difference_in_changes_between_members_as_percent_of_their_mean_size": 10.5}, "RPBE against r²SCAN": {"on_each_member's_sign": {"agree": 9, "disagree": 0}, "on_each_pair's_order": {"agree": 31, "disagree": 0, "too_close_to_tell": 5}, "mean_difference": -0.543, "mean_absolute_difference_as_percent_of_the_mean_size": 10.9, "mean_absolute_difference_in_changes_between_members_as_percent_of_their_mean_size": 16.7}, "HSE06 against r²SCAN": {"on_each_member's_sign": {"agree": 9, "disagree": 0}, "on_each_pair's_order": {"agree": 29, "disagree": 0, "too_close_to_tell": 7}, "mean_difference": 0.11, "mean_absolute_difference_as_percent_of_the_mean_size": 2.2, "mean_absolute_difference_in_changes_between_members_as_percent_of_their_mean_size": 4.8}}}]}